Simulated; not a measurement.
{"formula": "Ni(VO)2(PO4)2", "space_group": "P2_1/c", "property": "band gap and magnetic moments under pressure", "method": {"name": "r²SCAN+U (U = 2.4 eV on Ni and 1 eV on V), from cells of slightly less and more volume with the shape and atoms relaxed, at 0 K", "program": "dft", "known_error": "In our tests of r²SCAN on nine mostly stiff crystals without moments, the gap's dE/d ln V was on average 1.0 eV from the measured one and its dE/dP 7 meV per GPa, though a soft crystal's error per GPa can be many times that, and those tests say nothing of a magnet's slopes."}, "notes": ["The remaining notes are on the crystal's structure and ground state.", "In our tests on oxides, the gap in r²SCAN with a U missed measured ones by 0.5 eV on average, and was about as often too wide as too narrow.", "r²SCAN+U can choose the wrong magnetic order, or give one to a crystal that really has none."], "values": {"gap_slope_with_pressure_meV_per_GPa": -23.1, "gap_slope_with_log_volume_eV": 2.17, "least_direct_gap_slope_with_log_volume_eV": 1.98, "log_moment_slope_with_log_volume": 0.17, "hydrostatic_bulk_modulus_GPa": 93.6}, "structure": {"cell": {"a": 7.278, "b": 7.261, "c": 7.362, "beta": 120.01}, "sites": [["Ni", "2a", 0, 0, 0], ["V", "4e", 0.2596, 0.2226, 0.4589], ["P", "4e", 0.252, 0.6244, 0.2502], ["O", "4e", 0.0552, 0.7478, 0.6469], ["O", "4e", 0.2247, 0.0018, 0.9056], ["O", "4e", 0.231, 0.1576, 0.2307], ["O", "4e", 0.2651, 0.5081, 0.0861], ["O", "4e", 0.4429, 0.7493, 0.8626]], "relaxed_in": "r²SCAN+U (U = 2.4 eV on Ni and 1 eV on V)", "starting_structure": "a calculated one from the Materials Project"}, "ground_state": {"method": "r²SCAN+U", "program": "dft", "energy_above_hull_meV_per_atom": 0, "band_gap_eV": 1.71, "magnetic_order": "antiferromagnetic"}, "notes_on_the_results": {"notes": ["With 2% less and more volume (steps of 0.02 in ln V), and the shape and atoms relaxed, in the same magnetic order, the pressure changes by +1.96 and −1.79 GPa, which is a bulk modulus of 93.6 GPa. Each 1% of volume changes a by 0.18%, b by 0.35% and c by 0.56%, and the angles too.", "The r²SCAN+U gap changes by −45 meV when squeezed and by +42 meV when stretched, so dE/d ln V is 2.17 eV and dE/dP is −23.1 meV per GPa.", "The least direct gap changes by −41 meV when squeezed and by +38 meV when stretched, so its dE/d ln V is 1.98 eV and its dE/dP is −21.1 meV per GPa.", "The integral of the spin density's size, which is 0.30 μB per atom, changes by −0.34% when squeezed and by +0.33% when stretched, so d ln m/d ln V is 0.17."]}, "run_times": {"this_property": ["r²SCAN+U relaxation in a fixed cell, 9 runs (60 atoms, 60 k-points, spin-polarised): from 65 s (2 steps) to 3.2 min (6 steps) on 16 vCPUs (AMD EPYC), summing to 19 min.", "r²SCAN+U single point with band energies, 3 runs (60 atoms, 60 k-points, bands at 42 k-points, spin-polarised): 91 s to 1.8 min each on 16 vCPUs (AMD EPYC), summing to 4.8 min.", "Together these used 6.4 vCPU-hours."]}}